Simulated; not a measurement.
{"formula": "Ti4Mn3Co", "space_group": "P4/mmm", "property": "magnetocrystalline anisotropy and orbital moments", "method": {"name": "r²SCAN with spin–orbit coupling, in the projected form, by second variation, summed by tetrahedra", "program": "dft", "known_error": "On 20 ferromagnetic metals in our tests, given their measured structures and orders, it had the measured easy direction for 16 and the anisotropy constant within a factor of two for 10, but another order can reverse its sign. r²SCAN has no unique form for spins that can tilt. On 60 random magnets with small cells, in the DFT code but with smearing, older PAW data and coarser k-meshes, the spin–orbit part in its multicollinear form, which we trust less, differed from the projected form's by a median of 21%, and had the other sign for 6. In the projected form, second variation came within 10% of self-consistent runs for 56 of the 58 of those that had both."}, "notes": ["The anisotropy is for 0 K, and includes the dipolar energy. We haven't tested the orbital moments against measurements.", "The remaining notes are on the crystal's structure and ground state.", "r²SCAN puts the magnetic metals Cr, Fe and Co too low in energy beside many of their compounds, so one that has been made can seem unstable, most of all where that element is among its competing phases.", "r²SCAN can give a metal moments that are too large, or that the real one lacks, and can choose the wrong order."], "values": {"anisotropy_constant_MJ_per_m3": -0.14, "anisotropy_energy_meV_per_magnetic_atom": -0.023, "easy_plane_at_right_angles_to": "c", "direction_is_clear_of_the_k_point_error": true, "spin_magnetisation_T": 0.18, "orbital_moments_μB": {"spins along c": {"Ti1": -0.009, "Ti2": 0.003, "Mn1": 0.009, "Mn2": 0.012, "Co": 0.034}, "spins along a": {"Ti1": -0.01, "Ti2": 0.003, "Mn1": 0.01, "Mn2": 0.011, "Co": 0.032}}}, "structure": {"cell": {"a": 2.993, "c": 11.993}, "sites": [["Ti", "2g", 0, 0, 0.1345], ["Ti", "2g", 0, 0, 0.3752], ["Mn", "1c", 0.5, 0.5, 0], ["Mn", "2h", 0.5, 0.5, 0.2541], ["Co", "1d", 0.5, 0.5, 0.5]], "relaxed_in": "r²SCAN", "starting_structure": "a guess, made by putting other elements into a known structure and scaling its cell"}, "ground_state": {"method": "r²SCAN", "program": "dft", "energy_above_hull_meV_per_atom": 4, "magnetic_order": "ferrimagnetic"}, "notes_on_the_results": {"notes": ["In the calculated order, spins are opposed in all of the Co–Mn2 pairs at 2.95 Å and in none of the Co–Co pairs at 2.99 Å. An element's sites are numbered as they come in the structure. The real crystal's pattern can be another.", "Spin–orbit coupling is added to the collinear state by second variation. In r²SCAN the spin moments within atomic spheres are Ti1 −0.64, Ti2 −0.10, Mn1 2.66, Mn2 0.97, Co −1.09 μB. The magnetic atoms are taken to be those of Mn1, Mn2 and Co.", "The spins lie in the plane at right angles to c. Along c they cost 0.0232 meV per magnetic atom more, so K = −0.139 MJ/m³, to within about 0.008 from the k-points and how they are summed.", "In meV per magnetic atom, the energy along a less that along c is made of −0.0070 from spin–orbit coupling in second variation with smearing, −0.0014 from removing the smearing and −0.0149 from the dipolar fields between the atoms (without a sample's shape). Half the change in each element's spin–orbit energy is Ti +0.0045, Mn −0.0038, Co −0.0075. That splits what two elements cause together equally between them, and would add up to the first part if second order were exact.", "Orbital moments are means over a site's atoms, projected on orthogonalised (Löwdin) atomic orbitals, in second variation, and positive where parallel to the atom's spin.", "The anisotropy field 2|K|/M would be 1.92 T, but no field, magnetic hardness or energy product is given as a value where μ₀M is under 0.2 T.", "The dipolar part is summed over the spin density of the run without spin–orbit coupling. It leaves out each atom's field on itself, taking an atom to be all the points that lie nearest to it. With touching spheres as the atoms, it would be −0.0141 meV per magnetic atom, in place of −0.0149.", "In its projected form, r²SCAN sees the spin density only along the direction that is being tested, so a tilt of the spins away from that direction has no exchange field.", "The finest k-mesh has 3,200 points. The directions' energies are summed on it by tetrahedra, which have no smearing but converge more slowly with the k-mesh. The density, the spin and orbital moments and the elements' shares have a Gaussian smearing of 0.1 eV. The PAW data and the cutoff, of 561 eV, are the defaults of the DFT code."]}, "run_times": {"this_property": ["r²SCAN single point (8 atoms, 400 k-points, spin-polarised): 28 s on 4 vCPUs (Intel Xeon).", "NumPy and SciPy, dipolar sum over the spin density: 4 s on 4 vCPUs (Intel Xeon).", "r²SCAN single point with force-theorem magnetic anisotropy, continued from the converged state (8 atoms, 400 k-points, 3,200-point k-mesh for the non-self-consistent bands, spin-polarised): 2.9 min on 4 vCPUs (Intel Xeon).", "Together these used 14 vCPU-minutes."]}}